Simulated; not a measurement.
{"formula": "CaFeGa4", "space_group": "Pmma", "property": "relaxed structure and formation energy", "method": {"name": "r²SCAN", "program": "dft", "known_error": "On magnetic metals in our tests, it missed measured formation enthalpies by 0.08 eV per atom and volumes by 2% on average. Its competing phases and elements may have used any of our builds. Put on one zero, their energies agreed within 0.13 meV per atom in nine of ten, but about one magnetic run in fifty ended in another state."}, "notes": ["A learned potential took the relaxation's first steps, and DFT finished it. No distortion of lower symmetry was looked for, except any that an order of spins or orbitals brings, so the crystal may be unstable against one.", "The hull is built from a list of measured and predicted phases of these elements, in the same method. Most of those were relaxed by a learned potential and then loosely by DFT, which in a few left the potential's cell as it was.", "In our tests the cohesive energies of 22 transition metals missed by 0.4 eV per atom on average, and a compound carries its elements' errors in proportion.", "The states at the Fermi level are averaged over about 0.1 eV.", "A label such as Ga1 counts that element's sites, in the structure's order.", "Our list of phases has no other structure of this formula, so none was compared.", "r²SCAN puts the magnetic metals Cr, Fe and Co too low in energy beside many of their compounds, so one that has been made can seem unstable, most of all where that element is among its competing phases. In our tests, the formation energies of CoSb, Co₂P, Zr₂Co, HfCo₂, FeGe, FeSi and Cr₃Si lay about 0.1 to 0.2 eV per atom above measured ones, but those of Pt's alloys with Cr or Fe (CrPt₃, FePt, FePt₃ and Fe₃Pt) lay about as far below.", "r²SCAN can give a metal moments that are too large, or that the real one lacks, and can choose the wrong order."], "values": {"formation_energy_eV_per_atom": -0.274, "energy_above_hull_meV_per_atom": 97, "cohesive_energy_eV_per_atom": 3.29, "band_gap_eV": 0.0, "states_at_fermi_level_per_eV_per_atom": 0.29, "unenhanced_sommerfeld_coefficient_mJ_per_K2_per_mol_of_atoms": 0.69, "density_g_per_cm3": 5.93, "volume_Å3_per_atom": 17.49, "magnetic_order": "antiferromagnetic", "kind_of_order_is_decided_in_this_method": true, "net_moment_μB_per_formula_unit": 0.0, "dimensions_of_bonding": 3, "is_polar": false, "nearest_neighbours_Å": {"Fe–Ga": 2.34, "Ca–Ga": 2.99}, "neighbours": {"Ca": "12 Ga at 2.99 to 3.30 Å and 1 Fe at 3.02 Å", "Fe": "8 Ga (2 at 2.34, 4 at 2.55 and 2 at 2.56 Å) and 1 Ca at 3.02 Å", "Ga1": "2 Fe at 2.34 Å (180° apart), 8 Ga (4 at 2.77 and 4 at 2.94 Å) and 2 Ca at 3.30 Å [cuboctahedron]", "Ga2": "2 Fe at 2.56 Å, 8 Ga (4 at 2.77, 2 at 2.91 and 2 at 3.03 Å) and 2 Ca at 2.99 Å [distorted cuboctahedron]", "Ga3": "2 Fe at 2.55 Å (99° apart), 6 Ga at 2.84 to 3.03 Å and 4 Ca (2 at 3.17 and 2 at 3.23 Å)"}, "shortest_distances_of_other_pairs_Å": {"Ca–Ca": 3.87, "Fe–Fe": 3.87}, "lowest_mixture_of_other_formulas": [{"formula": "CaGa4", "space_group": "I4/mmm", "share_of_atoms": 0.694, "formation_energy_eV_per_atom": -0.422, "structure_is_from": "the Materials Project"}, {"formula": "Fe3Ga", "space_group": "Pm-3m", "share_of_atoms": 0.222, "formation_energy_eV_per_atom": -0.126, "structure_is_from": "the Materials Project"}, {"formula": "CaGa2", "space_group": "P6_3/mmc", "share_of_atoms": 0.083, "formation_energy_eV_per_atom": -0.601, "structure_is_from": "the Materials Project"}], "energy_above_that_mixture_meV_per_atom": 97}, "structure": {"cell": {"a": 7.768, "b": 3.87, "c": 6.98}, "sites": [["Ca", "2e", 0.25, 0, 0.3819], ["Fe", "2e", 0.25, 0, 0.8141], ["Ga", "2a", 0, 0, 0], ["Ga", "2f", 0.25, 0.5, 0.0553], ["Ga", "4j", 0.0669, 0.5, 0.6921]], "relaxed_in": "r²SCAN", "before_relaxation": {"source": "a calculated one from the Alexandria database", "space_group": "Pmma", "cell": {"a": 7.67, "b": 3.98, "c": 6.976}, "sites": [["Ca", "2e", 0.25, 0, 0.3808], ["Fe", "2e", 0.25, 0, 0.8117], ["Ga", "2a", 0, 0, 0], ["Ga", "2f", 0.25, 0.5, 0.0485], ["Ga", "4j", 0.0719, 0.5, 0.6894]]}}, "notes_on_the_results": {"notes": ["The formation energy is relative to fcc Ca, ferromagnetic bcc Fe and α-Ga.", "Its electrons could fill whole bands, but these overlap the next by at least 1.54 eV."]}, "run_times": {"relaxation_and_ground_state": ["The learned potential PET-OMat, first guess at the structure, which DFT may not use (12 atoms): 7 s on 4 vCPUs (Intel Xeon).", "r²SCAN single point, 2 runs (12 atoms): 21 s (224 k-points, light settings) and 26 s (54 k-points, spin-polarised) on 4 vCPUs (Intel Xeon).", "r²SCAN single point, 26 runs (spin-polarised): from 8 s (12 atoms, 192 k-points, light settings) to 46 s (24 atoms, 240 k-points) on 16 vCPUs, summing to 7.6 min.", "r²SCAN relaxation, 3 runs (spin-polarised): from 26 s (12 atoms, 200 k-points, 6 steps) to 32 s (24 atoms, 96 k-points, 5 steps) on 16 vCPUs (AMD EPYC), summing to 84 s.", "r²SCAN single point with band energies (24 atoms, 240 k-points, bands at 124 k-points, spin-polarised): 2.1 min on 16 vCPUs (Intel Xeon).", "Together these used 3.0 vCPU-hours."]}}